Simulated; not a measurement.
{"formula": "Sm3FeAlS7", "space_group": "P6_3", "property": "surface energy and band edges", "of": {"face": "(1 0 -1 1)", "terminations": ["half a plane of S, with S at 0.19 Å beneath it as cut", "half a plane of S, with Sm at 0.37 Å beneath it as cut"]}, "method": {"name": "r²SCAN on a slab", "program": "our DFT code"}, "notes": ["The cut leaves half of one plane on each side, and a face that ends in a whole plane can have very different values.", "The slab's two sides differ, so its energy and stress are their means, and any pair of numbers is in the order of the terminations.", "The slab is bare and stoichiometric. A learned potential (PET-OMat) chose its cut.", "The remaining notes are on the crystal's structure and ground state.", "Sm is calculated as trivalent, with its 4f electrons held in the core, so their moment and levels are left out. Its PAW file is pslibrary's, regenerated with an added f projector that was set by agreement with VASP.", "Sm's empty 4f level may really lie below the conduction band, and narrow the gap.", "r²SCAN can choose the wrong magnetic order, or give one to a crystal that really has none."], "caution": "Some of these results are doubtful; see the notes after them.", "structure": {"cell": {"a": 9.79, "c": 6.169}, "sites": [["Sm", "6c", 0.1528, 0.377, 0], ["Fe", "2a", 0, 0, 0.3202], ["Al", "2b", "1/3", "2/3", 0.4231], ["S", "2b", "1/3", "2/3", 0.784], ["S", "6c", 0.0935, 0.5714, 0.2738], ["S", "6c", 0.0985, 0.2347, 0.5797]], "relaxed_in": "r²SCAN", "starting_structure": "a calculated one from the Materials Project", "slab": {"atoms": 120, "thickness_A": 24.9, "surface_cell": {"a": 9.8, "b": 11.53, "gamma": 114.6}}}, "values": {"mean_surface_energy_J_per_m2": null, "ionisation_energy_eV": null, "electron_affinity_eV": null}, "ground_state": {"method": "r²SCAN", "program": "our DFT code", "energy_above_hull_meV_per_atom": 3, "magnetic_order_without_4f_moments": "antiferromagnetic"}, "notes_on_the_results": {"notes": ["As cut, the slab has an electric field inside, from a polar cut or from charge that passes between its sides, and it wasn't relaxed. Another termination of this face needn't have one. Such a field tilts a slab's levels, and makes its energy depend on its thickness. So its figures are unreliable, and none is given as a value.", "The cut breaks 9.7 Sm–S (2.80 to 3.06 Å), 2.9 Fe–S (2.56 to 2.57 Å) and 1.0 Al–S (2.23 Å) bonds per nm², besides 1.0 Sm–Fe (3.36 Å) contacts, for the two new faces together.", "The remaining notes are on the crystal's structure and ground state.", "A distortion to a lower symmetry strains the crystal by up to 0.5% and shifts atoms by up to 0.04 Å, which is averaged out in the structure that is given.", "Without a U, the gap in r²SCAN of a compound with moments on an open d shell can be several times too narrow."], "on_the_method": {"known_error": "None applies, since it gives no value."}}, "run_times": {"this_property": ["The learned potential PET-OMat, first guess at the structure, which DFT may not use (24 atoms): 11 s on 4 vCPUs (AMD EPYC).", "The learned potential PET-OMat, screening and relaxations of candidate slabs, 4 runs: from 99 s (at most 96 atoms, 1 face) to 9.2 min (at most 96 atoms, 13 faces) on 16 vCPUs (AMD EPYC), summing to 18 min.", "Our DFT code, r²SCAN relaxation in a fixed cell, 7 runs (spin-polarised, cell with vacuum): from 1.9 min (48 atoms, 12 k-points, 5 steps) to 12 min (72 atoms, 9 k-points, 14 steps) on 16 vCPUs (AMD EPYC), summing to 37 min.", "Our DFT code, r²SCAN relaxation in a fixed cell (120 atoms, 16 k-points, spin-polarised, cell with vacuum, 8 steps): 13 min on 32 vCPUs (AMD EPYC).", "Our DFT code, r²SCAN single point, 19 runs (spin-polarised): from 36 s (24 atoms, 54 k-points) to 19 min (72 atoms, 36 k-points, cell with vacuum) on 16 vCPUs (AMD EPYC), summing to 2.0 h.", "Our DFT code, r²SCAN single point, 3 runs (120 atoms, 30 k-points, spin-polarised, cell with vacuum): 16 to 20 min each on 32 vCPUs (AMD EPYC), summing to 53 min.", "Our DFT code, r²SCAN single point with band energies, 3 runs (spin-polarised): from 24 s (24 atoms, 20 k-points, bands at 1 k-point) to 4.9 min (72 atoms, 15 k-points, bands at 17 k-points, cell with vacuum) on 16 vCPUs (AMD EPYC), summing to 6.0 min.", "Our DFT code, r²SCAN single point with band energies (120 atoms, 30 k-points, bands at 14 k-points, spin-polarised, cell with vacuum): 17 min on 32 vCPUs (AMD EPYC).", "Our DFT code, HSE06 single point with band energies (24 atoms, 20 k-points, bands at 2 k-points, spin-polarised): 32 min on 16 vCPUs (AMD EPYC).", "Our DFT code, HSE06 single point, with its SCF unconverged, 2 runs (48 atoms, 6 k-points, spin-polarised, cell with vacuum): 11 to 25 min each on 16 vCPUs (AMD EPYC).", "Our DFT code, HSE06 single point, unfinished, 2 runs (spin-polarised, cell with vacuum): 5.0 h (48 atoms, 9 k-points) and 5.0 h (72 atoms, 6 k-points) on 32 vCPUs (AMD EPYC).", "Together these used 432 vCPU-hours.", "These runs were for 5 cuts of its faces together."]}}